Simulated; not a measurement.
{"material": "BiGaO₃/BiAl₀.₅Lu₀.₅O₃ on BiGaO₃(001)", "family": "junctions of perovskite oxides", "design": {"substrate": "BiGaO3", "face": "001", "first": "BiGaO3", "second": "BiAl0.5Lu0.5O3"}, "junction": "BiGaO₃/BiAl₀.₅Lu₀.₅O₃ on BiGaO₃(001)", "structure": "perovskite", "substrate": "BiGaO₃", "face": "(001)", "method": {"program": "dft", "version": "0.2.0 for most permittivities and relaxations of superlattices", "settings": "PAW at 520 eV. Each layer is relaxed in r²SCAN as a strained bulk crystal. Its band edges are those of a dielectric-dependent hybrid, which is PBE0 with its share of exact exchange set once to the inverse of the layer's electronic permittivity in r²SCAN. r²SCAN adds the shifts from a finer k-mesh and from spin–orbit coupling. The potentials at the atoms of an r²SCAN superlattice line up the two layers, whose middles are held while the interfaces relax, and the barriers are the mean of its two interfaces'."}, "check_against_measurements": {"summary": "The barrier for holes was compared with five measured junctions (Schafranek et al., 2011; Treske et al., 2015; Baniecki et al., 2017; Kim et al., 2019; Hoffmann et al., 2026), which are too few for a verdict. Two of the five are photoemission values that their authors think 0.3 and 0.4 eV too small, and two more junctions were left out since laboratories disagree. Its mean error was 0.58 eV in a value, more than the measured values' mean size of 0.34 eV, and 0.43 eV in a change between two junctions, which beats predicting no change (0.73 eV) only through one of the five. Two barriers calculated as 1.1 eV were measured as 0.16 and 0.30 eV, and one calculated as −0.54 eV as 0.15 eV. HSE06, which hadn't been chosen beforehand, did better on the same five, with 0.37 eV in a value and 0.16 eV in a change. The barrier for electrons did worse than predicting no change, with a mean error of 1.2 eV on six junctions, whose values were derived from valence offsets and gaps, or from tunnelling fits that their authors call underestimates (Kim et al., 2017 and 2019; Cho et al., 2021). Alloys and the gaps are unchecked.", "properties": {"barrier for holes": {"bar": "missed, with too few cases, an error in a change of 0.43 eV, against a bar of 0.35 and 0.73 for predicting no change, and an error in a value of 0.58 eV, against a bar of 0.17", "least_change_taken_as_resolved": "0.75 eV"}}, "failed": {"barrier for electrons": "an error in a change of 0.83 eV, against a bar of 0.13 and 0.27 for predicting no change"}}, "warnings": "An alloy is one small ordered cell, the interfaces are undoped, and the atoms don't vibrate. Whether a layer could be grown, or would relax its strain, separate or take another structure, is untested. Each bulk layer keeps a centre of inversion, so a ferroelectric is calculated unpolarised. The superlattice's free planes can polarise. In five junctions with a titanate, barring their moves in the plane changed the r²SCAN line-up by up to 0.05 eV. Relaxed in the DFT code's r²SCAN, eleven alloys' lattice constants lay from 0.1% below to 0.8% above the interpolated ones, so an alloy's strains can be out by that much. Two B cations in equal amounts are in rock-salt order, whose gap may be far from a random alloy's. The layers share an AO plane at one interface and a BO₂ plane at the other, and the barriers are the mean of the two. Those planes leave no charge even where the cations' valences differ, so any electron gas is left out.", "definitions": "The barrier for electrons is the second layer's conduction edge less the first's, and that for holes is the first's valence edge less the second's. Of the four methods, the last is the result, and the only one that the check against measurements speaks of. The substrate only sets the lattice in the plane. Strain is positive under tension, against a lattice that in an alloy is interpolated linearly between calculated ones.", "barriers_from_the_first_layer_into_the_second_eV": {"r²SCAN": {"electrons": 0.097, "holes": -0.088}, "HSE06": {"electrons": 0.133, "holes": -0.1}, "dielectric-dependent hybrid": {"electrons": 0.15, "holes": -0.055}, "that hybrid with spin–orbit coupling": {"electrons": 0.172, "holes": -0.059}}, "calculated_alignment": "between straddling and staggered, as one barrier is under 0.1 eV", "layers": [{"material": "BiGaO₃", "is_an_ordered_model_of_an_alloy": false, "strains_along_the_cell_vectors_in_the_plane_percent": [0.0, 0.0], "principal_strains_in_the_plane_percent": [0.0, 0.0], "strain_along_the_growth_percent": -0.16, "mean_bonds_A": {"Ga–O": 1.998}, "mean_B_O_B_angles_degrees": {"in the plane": 152.0, "across the plane": 151.9}, "electronic_permittivity_r2scan": 6.21, "share_of_exact_exchange": 0.161, "orbitals_of_the_edges_r2scan": {"valence": {"O 2p": 0.822, "Bi 6s": 0.164}, "conduction": {"O 2s": 0.124, "O 2p": 0.191, "Bi 6p": 0.683}}, "gap_eV": {"r²SCAN": 3.28, "HSE06": 3.892, "dielectric-dependent hybrid": 3.966, "that hybrid with spin–orbit coupling": 3.294}, "structure_before_relaxing_A": {"symbols": ["O", "O", "O", "O", "O", "O", "O", "O", "O", "O", "O", "O", "Ga", "Ga", "Ga", "Ga", "Bi", "Bi", "Bi", "Bi"], "cell": [[5.485, 0.0, 0.0], [0.0, 5.485, 0.0], [0.0, 0.0, 7.757]], "positions": [[1.234125, 1.508375, -0.193924], [3.976625, 1.234125, 0.193924], [1.508375, 4.250875, -0.193924], [4.250875, 3.976625, 0.193924], [0.274251, 0.0, 1.93925], [2.468249, 2.7425, 1.93925], [1.234125, 1.508375, 4.072424], [3.976625, 1.234125, 3.684576], [1.508375, 4.250875, 4.072424], [4.250875, 3.976625, 3.684576], [-0.274251, 0.0, 5.81775], [3.016751, 2.7425, 5.81775], [0.0, 0.0, 0.0], [2.7425, 2.7425, 0.0], [0.0, 0.0, 3.8785], [2.7425, 2.7425, 3.8785], [2.7425, 0.0, 1.93925], [0.0, 2.7425, 1.93925], [2.7425, 0.0, 5.81775], [0.0, 2.7425, 5.81775]]}, "structure_after_relaxing_A": {"symbols": ["O", "O", "O", "O", "O", "O", "O", "O", "O", "O", "O", "O", "Ga", "Ga", "Ga", "Ga", "Bi", "Bi", "Bi", "Bi"], "cell": [[5.485, 0.0, 0.0], [0.0, 5.485, 0.0], [0.0, 0.0, 7.744356]], "positions": [[1.114588, 1.609812, 7.412013], [3.857088, 1.132688, 0.332342], [1.627912, 4.352312, 7.412013], [4.370412, 3.875188, 0.332342], [0.471146, 0.115217, 1.936089], [2.271354, 2.857717, 1.936089], [1.114588, 1.609812, 4.20452], [3.857088, 1.132688, 3.539835], [1.627912, 4.352312, 4.20452], [4.370412, 3.875188, 3.539835], [5.013854, -0.115217, 5.808267], [3.213646, 2.627283, 5.808267], [0.0, -0.0, -0.0], [2.7425, 2.7425, -0.0], [-0.0, -0.0, 3.872178], [2.7425, 2.7425, 3.872178], [2.778599, -0.223536, 1.936089], [-0.036099, 2.518964, 1.936089], [2.706401, 0.223536, 5.808267], [0.036099, 2.966036, 5.808267]]}}, {"material": "BiAl₀.₅Lu₀.₅O₃", "is_an_ordered_model_of_an_alloy": true, "strains_along_the_cell_vectors_in_the_plane_percent": [-2.35, -2.35], "principal_strains_in_the_plane_percent": [-2.35, -2.35], "strain_along_the_growth_percent": 2.3, "mean_bonds_A": {"Al–O": 1.922, "Lu–O": 2.186}, "mean_B_O_B_angles_degrees": {"in the plane": 145.9, "across the plane": 149.3}, "electronic_permittivity_r2scan": 5.93, "share_of_exact_exchange": 0.169, "orbitals_of_the_edges_r2scan": {"valence": {"O 2s": 0.007, "O 2p": 0.805, "Lu 6s": 0.005, "Lu 5d": 0.005, "Lu 4f": 0.014, "Bi 6s": 0.15, "Bi 6p": 0.009}, "conduction": {"O 2s": 0.128, "O 2p": 0.229, "Lu 6s": 0.01, "Lu 5d": 0.056, "Bi 6s": 0.01, "Bi 6p": 0.565}}, "gap_eV": {"r²SCAN": 3.289, "HSE06": 3.925, "dielectric-dependent hybrid": 4.061, "that hybrid with spin–orbit coupling": 3.406}, "structure_before_relaxing_A": {"symbols": ["O", "O", "O", "O", "O", "O", "O", "O", "O", "O", "O", "O", "Al", "Lu", "Lu", "Al", "Bi", "Bi", "Bi", "Bi"], "cell": [[5.485, 0.0, 0.0], [0.0, 5.485, 0.0], [0.0, 0.0, 8.057146]], "positions": [[1.234125, 1.508375, -0.201445], [3.976625, 1.234125, 0.201445], [1.508375, 4.250875, -0.201445], [4.250875, 3.976625, 0.201445], [0.274228, 0.0, 2.014287], [2.468272, 2.7425, 2.014287], [1.234125, 1.508375, 4.230018], [3.976625, 1.234125, 3.827128], [1.508375, 4.250875, 4.230018], [4.250875, 3.976625, 3.827128], [-0.274228, 0.0, 6.04286], [3.016728, 2.7425, 6.04286], [0.0, 0.0, 0.0], [2.7425, 2.7425, 0.0], [0.0, 0.0, 4.028573], [2.7425, 2.7425, 4.028573], [2.7425, 0.0, 2.014287], [0.0, 2.7425, 2.014287], [2.7425, 0.0, 6.04286], [0.0, 2.7425, 6.04286]]}, "structure_after_relaxing_A": {"symbols": ["O", "O", "O", "O", "O", "O", "O", "O", "O", "O", "O", "O", "Al", "Lu", "Lu", "Al", "Bi", "Bi", "Bi", "Bi"], "cell": [[5.485, 0.0, 0.0], [0.0, 5.485, 0.0], [0.034481, 0.0, 8.125678]], "positions": [[0.959397, 1.599929, 7.773779], [3.9455, 1.007454, 0.455068], [1.573981, 4.477546, 7.67061], [4.560084, 3.885071, 0.351898], [0.554487, 0.102295, 1.908611], [2.205254, 2.844795, 2.154228], [1.220241, 1.735046, 4.517907], [3.684656, 1.142571, 3.71094], [1.834825, 4.342429, 4.414737], [4.29924, 3.749954, 3.607771], [4.964995, -0.102295, 6.217067], [3.314227, 2.640205, 5.97145], [0.0, -0.0, -0.0], [2.7425, 2.7425, 0.0], [0.017241, -0.0, 4.062839], [2.759741, 2.7425, 4.062839], [2.804032, -0.204303, 2.097409], [-0.044292, 2.538197, 1.965429], [2.715449, 0.204303, 6.028268], [0.078773, 2.946803, 6.160248]]}}], "superlattice": {"thicknesses_A": {"BiAl₀.₅Lu₀.₅O₃": 22.3, "BiGaO₃": 25.2}, "atoms_held": [1, 3, 6, 8, 11, 14, 17, 20, 23, 26, 29, 31, 34, 36, 39, 42, 45, 48, 51, 53, 56, 59, 63, 66, 70, 73, 76, 79, 82, 85, 89, 92, 95, 98, 102, 105, 108, 111, 115, 118], "structure_before_relaxing_A": {"symbols": ["O", "O", "O", "O", "O", "O", "O", "O", "O", "O", "O", "O", "O", "O", "O", "O", "O", "O", "O", "O", "O", "O", "O", "O", "O", "O", "O", "O", "O", "O", "O", "O", "O", "Al", "Al", "Al", "Lu", "Lu", "Lu", "Lu", "Lu", "Al", "Al", "Al", "Bi", "Bi", "Bi", "Bi", "Bi", "Bi", "Bi", "Bi", "Bi", "Bi", "Bi", "O", "O", "O", "O", "O", "O", "O", "O", "O", "O", "O", "O", "O", "O", "O", "O", "O", "O", "O", "O", "O", "O", "O", "O", "O", "O", "O", "O", "O", "O", "O", "O", "O", "O", "O", "O", "O", "O", "O", "Ga", "Ga", "Ga", "Ga", "Ga", "Ga", "Ga", "Ga", "Ga", "Ga", "Ga", "Ga", "Ga", "Bi", "Bi", "Bi", "Bi", "Bi", "Bi", "Bi", "Bi", "Bi", "Bi", "Bi", "Bi", "Bi"], "cell": [[5.485, 0.0, 0.0], [0.0, 5.485, 0.0], [0.094823, 0.0, 47.514772]], "positions": [[1.019739, 1.599929, 47.162873], [0.959397, 1.599929, 7.773779], [0.993878, 1.599929, 15.899457], [3.979981, 1.007454, 8.580746], [4.014462, 1.007454, 16.706424], [1.634323, 4.477546, 47.059704], [1.573981, 4.477546, 7.67061], [1.608462, 4.477546, 15.796288], [4.594565, 3.885071, 8.477576], [4.629046, 3.885071, 16.603254], [0.554487, 0.102295, 1.908611], [0.588968, 0.102295, 10.034289], [0.623449, 0.102295, 18.159967], [2.205254, 2.844795, 2.154228], [2.239735, 2.844795, 10.279906], [2.274216, 2.844795, 18.405584], [1.220241, 1.735046, 4.517907], [1.254722, 1.735046, 12.643585], [1.289203, 1.735046, 20.769263], [3.684656, 1.142571, 3.71094], [3.719137, 1.142571, 11.836618], [3.753618, 1.142571, 19.962296], [1.834825, 4.342429, 4.414737], [1.869306, 4.342429, 12.540415], [1.903787, 4.342429, 20.666093], [4.29924, 3.749954, 3.607771], [4.333721, 3.749954, 11.733449], [4.368202, 3.749954, 19.859127], [4.964995, 5.382705, 6.217067], [4.999476, 5.382705, 14.342745], [3.314227, 2.640205, 5.97145], [3.348708, 2.640205, 14.097128], [3.383189, 2.640205, 22.222806], [-0.0, 0.0, 0.0], [0.034481, 0.0, 8.125678], [0.068962, 0.0, 16.251356], [2.776981, 2.7425, 8.125678], [2.811462, 2.7425, 16.251356], [0.017241, 0.0, 4.062839], [0.051722, 0.0, 12.188517], [0.086203, 0.0, 20.314195], [2.759741, 2.7425, 4.062839], [2.794222, 2.7425, 12.188517], [2.828703, 2.7425, 20.314195], [2.804032, 5.280697, 2.097409], [2.838513, 5.280697, 10.223087], [2.872994, 5.280697, 18.348765], [5.440708, 2.538197, 1.965429], [5.475189, 2.538197, 10.091107], [5.50967, 2.538197, 18.216785], [2.715449, 0.204303, 6.028268], [2.74993, 0.204303, 14.153946], [0.078773, 2.946803, 6.160248], [0.113254, 2.946803, 14.285926], [0.147735, 2.946803, 22.411604], [1.209411, 1.609812, 23.949361], [1.209411, 1.609812, 31.693717], [1.209411, 1.609812, 39.438073], [3.951911, 1.132688, 24.614046], [3.951911, 1.132688, 32.358402], [3.951911, 1.132688, 40.102758], [3.857088, 1.132688, 0.332342], [1.722735, 4.352312, 23.949361], [1.722735, 4.352312, 31.693717], [1.722735, 4.352312, 39.438073], [4.465235, 3.875188, 24.614046], [4.465235, 3.875188, 32.358402], [4.465235, 3.875188, 40.102758], [4.370412, 3.875188, 0.332342], [0.565969, 0.115217, 26.217793], [0.565969, 0.115217, 33.962149], [0.565969, 0.115217, 41.706505], [2.366177, 2.857717, 26.217793], [2.366177, 2.857717, 33.962149], [2.366177, 2.857717, 41.706505], [1.209411, 1.609812, 28.486224], [1.209411, 1.609812, 36.23058], [1.209411, 1.609812, 43.974936], [3.951911, 1.132688, 27.821539], [3.951911, 1.132688, 35.565895], [3.951911, 1.132688, 43.310251], [1.722735, 4.352312, 28.486224], [1.722735, 4.352312, 36.23058], [1.722735, 4.352312, 43.974936], [4.465235, 3.875188, 27.821539], [4.465235, 3.875188, 35.565895], [4.465235, 3.875188, 43.310251], [5.108677, 5.369783, 22.345615], [5.108677, 5.369783, 30.089971], [5.108677, 5.369783, 37.834327], [5.108677, 5.369783, 45.578683], [3.308469, 2.627283, 30.089971], [3.308469, 2.627283, 37.834327], [3.308469, 2.627283, 45.578683], [0.094823, 0.0, 24.281704], [0.094823, 0.0, 32.02606], [0.094823, 0.0, 39.770416], [2.837323, 2.7425, 24.281704], [2.837323, 2.7425, 32.02606], [2.837323, 2.7425, 39.770416], [2.7425, 2.7425, 0.0], [0.094823, 0.0, 28.153882], [0.094823, 0.0, 35.898238], [0.094823, 0.0, 43.642594], [2.837323, 2.7425, 28.153882], [2.837323, 2.7425, 35.898238], [2.837323, 2.7425, 43.642594], [2.873422, 5.261464, 26.217793], [2.873422, 5.261464, 33.962149], [2.873422, 5.261464, 41.706505], [0.058724, 2.518964, 26.217793], [5.543724, 2.518964, 33.962149], [5.543724, 2.518964, 41.706505], [2.801224, 0.223536, 22.345615], [2.801224, 0.223536, 30.089971], [2.801224, 0.223536, 37.834327], [2.801224, 0.223536, 45.578683], [0.130922, 2.966036, 30.089971], [0.130922, 2.966036, 37.834327], [0.130922, 2.966036, 45.578683]]}, "structure_after_relaxing_A": {"symbols": ["O", "O", "O", "O", "O", "O", "O", "O", "O", "O", "O", "O", "O", "O", "O", "O", "O", "O", "O", "O", "O", "O", "O", "O", "O", "O", "O", "O", "O", "O", "O", "O", "O", "Al", "Al", "Al", "Lu", "Lu", "Lu", "Lu", "Lu", "Al", "Al", "Al", "Bi", "Bi", "Bi", "Bi", "Bi", "Bi", "Bi", "Bi", "Bi", "Bi", "Bi", "O", "O", "O", "O", "O", "O", "O", "O", "O", "O", "O", "O", "O", "O", "O", "O", "O", "O", "O", "O", "O", "O", "O", "O", "O", "O", "O", "O", "O", "O", "O", "O", "O", "O", "O", "O", "O", "O", "O", "Ga", "Ga", "Ga", "Ga", "Ga", "Ga", "Ga", "Ga", "Ga", "Ga", "Ga", "Ga", "Ga", "Bi", "Bi", "Bi", "Bi", "Bi", "Bi", "Bi", "Bi", "Bi", "Bi", "Bi", "Bi", "Bi"], "cell": [[5.485, 0.0, 0.0], [0.0, 5.485, 0.0], [0.094823, 0.0, 47.514772]], "positions": [[1.21011, 1.552423, 47.232683], [0.959397, 1.599929, 7.773779], [0.995709, 1.600833, 15.899423], [3.979981, 1.007454, 8.580746], [4.023541, 1.009802, 16.716155], [1.656986, 4.324177, 47.212225], [1.573981, 4.477546, 7.67061], [1.608911, 4.473746, 15.788099], [4.594565, 3.885071, 8.477576], [4.633884, 3.883441, 16.60426], [0.463314, 0.046888, 1.884324], [0.588968, 0.102295, 10.034289], [0.636096, 0.10186, 18.145045], [2.242926, 2.878966, 2.016008], [2.239735, 2.844795, 10.279906], [2.284032, 2.833042, 18.399506], [1.216959, 1.749172, 4.466123], [1.254722, 1.735046, 12.643585], [1.293508, 1.734452, 20.767649], [3.674864, 1.141235, 3.705674], [3.719137, 1.142571, 11.836618], [3.755802, 1.143169, 19.991745], [1.834894, 4.338796, 4.33843], [1.869306, 4.342429, 12.540415], [1.908455, 4.336492, 20.639085], [4.285165, 3.750682, 3.559605], [4.333721, 3.749954, 11.733449], [4.374083, 3.732304, 19.883258], [4.959497, 5.375177, 6.198097], [4.999476, 5.382705, 14.342745], [3.310206, 2.644313, 5.958513], [3.348708, 2.640205, 14.097128], [3.357102, 2.602041, 22.298104], [0.012173, 0.00853, 0.040547], [0.034481, 0.0, 8.125678], [0.072052, -0.000848, 16.246523], [2.776981, 2.7425, 8.125678], [2.814661, 2.74153, 16.249646], [-0.001331, 0.015804, 4.028783], [0.051722, 0.0, 12.188517], [0.109164, -0.017807, 20.286981], [2.772263, 2.73309, 4.035615], [2.794222, 2.7425, 12.188517], [2.819333, 2.746633, 20.309997], [2.762128, 5.216882, 2.019575], [2.838513, 5.280697, 10.223087], [2.876221, 5.275723, 18.373147], [5.4065, 2.583003, 1.9031], [5.475189, 2.538197, 10.091107], [5.51054, 2.531166, 18.207285], [2.720131, 0.20575, 5.973623], [2.74993, 0.204303, 14.153946], [0.084632, 2.948905, 6.153827], [0.113254, 2.946803, 14.285926], [0.168359, 2.907245, 22.394728], [1.206732, 1.621059, 23.945322], [1.209411, 1.609812, 31.693717], [1.204566, 1.616186, 39.46103], [3.951487, 1.148866, 24.642263], [3.951911, 1.132688, 32.358402], [3.949582, 1.12931, 40.125108], [3.929115, 1.143162, 0.38943], [1.725874, 4.345138, 23.940468], [1.722735, 4.352312, 31.693717], [1.728193, 4.356116, 39.456965], [4.465056, 3.870463, 24.633881], [4.465235, 3.875188, 32.358402], [4.470462, 3.871623, 40.123652], [4.378491, 3.90974, 0.371855], [0.566488, 0.11473, 26.215693], [0.565969, 0.115217, 33.962149], [0.564898, 0.121623, 41.742777], [2.364892, 2.860967, 26.219787], [2.366177, 2.857717, 33.962149], [2.369586, 2.856233, 41.743558], [1.208634, 1.607123, 28.487592], [1.209411, 1.609812, 36.23058], [1.212938, 1.601145, 44.020437], [3.953647, 1.132056, 27.827465], [3.951911, 1.132688, 35.565895], [3.948138, 1.119133, 43.374626], [1.717785, 4.352426, 28.48878], [1.722735, 4.352312, 36.23058], [1.715672, 4.346883, 44.026463], [4.464151, 3.875378, 27.829926], [4.465235, 3.875188, 35.565895], [4.464897, 3.873038, 43.369621], [5.093998, 5.425855, 22.407017], [5.108146, 5.368046, 30.093391], [5.108677, 5.369783, 37.834327], [5.130965, 5.365982, 45.682612], [3.305236, 2.628585, 30.090395], [3.308469, 2.627283, 37.834327], [3.290159, 2.623048, 45.643635], [0.085386, -0.013767, 24.297216], [0.094823, 0.0, 32.02606], [0.094917, -0.002009, 39.790815], [2.859028, 2.755139, 24.266684], [2.837323, 2.7425, 32.02606], [2.840783, 2.742676, 39.789448], [2.717078, 2.715529, 0.065535], [0.092638, -0.001326, 28.158642], [0.094823, 0.0, 35.898238], [0.09237, -0.00269, 43.708752], [2.832839, 2.742217, 28.151577], [2.837323, 2.7425, 35.898238], [2.840579, 2.735858, 43.698857], [2.868727, 5.26169, 26.217945], [2.873422, 5.261464, 33.962149], [2.875218, 5.260074, 41.744099], [0.054079, 2.517805, 26.235986], [5.543724, 2.518964, 33.962149], [5.557086, 2.511213, 41.741126], [2.820503, 0.260403, 22.313866], [2.79892, 0.223438, 30.089386], [2.801224, 0.223536, 37.834327], [2.802265, 0.204475, 45.63746], [0.126043, 2.9668, 30.092224], [0.130922, 2.966036, 37.834327], [0.137777, 2.965164, 45.636578]]}}, "run_times": ["r²SCAN relaxation of a strained layer in the DFT code, 4 runs (20 atoms): 45 to 94 s each on 16 vCPUs (AMD EPYC, Intel Xeon).", "r²SCAN bands and permittivity of a strained layer in the DFT code, 2 runs (20 atoms): 90 to 134 s each on 16 vCPUs (Intel Xeon).", "r²SCAN, HSE06, dielectric-dependent hybrid and spin–orbit levels of a strained layer in the DFT code, 2 runs (20 atoms): 94 to 152 s each on 16 vCPUs (AMD EPYC, Intel Xeon).", "r²SCAN relaxation of the superlattice (120 atoms): 324 s on 16 vCPUs (Intel Xeon)."]}